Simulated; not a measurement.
{"material": "amorphous Al₀.₉Ca₀.₁O₁.₄₅ on GaN", "family": "amorphous insulators on GaN and silicon carbide", "design": {"channel": "GaN", "host": "Al", "guest": "Ca", "share": 0.1, "nitrogen": 0}, "what": "band alignment of amorphous Al₀.₉Ca₀.₁O₁.₄₅ on GaN(0001)", "method": "The line-up is the mean of 10 stacks in r²SCAN, and the insulator's edges are the median of 6 vibrating cells in dielectric-dependent PBE0. All were quenched with the learned potential PET-MAD. The channel's edges are HSE06's, with spin–orbit coupling. The code is our DFT code, but for the channel's lattice and spin–orbit shift and the permittivity, which are VASP's. The interfaces are abrupt, with no interlayer. A stack has a gap if r²SCAN gives it over 0.3 eV at its one k-point. The others are averaged in, and the barriers are unsound if they are the majority. VASP is version 6.6.1, in our patched build r9 for the channel, and our patched build r10 for the permittivity. Stacks and cells of the glass are tested by their structures, with limits of our own, and those that fail are left out of the means. A stack fails if no chain of bonds leads through its insulator, if it holds a molecule of N₂, or if it partly crystallised. A cell of the glass fails for either of the last two reasons, and also counts as partly crystallised if neighbouring cations' bond-order vectors q₆ overlap by over 0.5 on average. One with a bond between two anions is also run in r²SCAN on 2×2×2 k-points, and fails unless it has a gap of at least 0.5 eV there. Any that fail several tests are counted under only one. The method's own check against measurements was made without these tests. PET-MAD gives forces in two ways, as the gradient of its energy and by a quicker direct prediction, which needn't agree with it. The glass alone was quenched with the gradient. The stacks, and the glasses in the method's own check against measurements, were quenched with the direct forces. On average, the middles of the stacks' films are 95% as dense as the glass. The optical permittivity is from r²SCAN in VASP.", "check_against_measurements": {"summary": "Barriers for holes were compared with 18 photoemission values from three groups, mostly of simple oxides on GaN. A change of insulator within one group's values was 0.63 eV off, against 1.03 eV for predicting no change, but among the metal oxides alone it was hardly better than predicting no change. Barriers for electrons failed the same check (1.6 eV off, no better than no change), and oxynitrides, the interface's own dipole and the other properties are unchecked.", "properties": {"barrier for holes": {"bar": "missed, with an error in a change of 0.63 eV, where 0.5 was allowed and predicting no change gives 1.03", "least_change_taken_as_resolved": "0.65 eV"}}, "failed": {"barrier for electrons": "an error in a change of 1.63 eV, against a bar of 0.50 and 1.60 for predicting no change"}}, "known_limit": "Against 12 measured cases on GaN and SiC, ten of this method's conduction edges were within about 0.8 eV, as often high as low. MgO's was about 3 eV too low, and that of an oxide of Al and Ti 1.5 eV too high. So a change in the barrier for electrons between insulators was no better than predicting none.", "caveats": ["By our own rule, a cell is partly crystallised if its cations' strongest Bragg peak is over half a perfect crystal's. Glassy ones have 0.15 to 0.4 of it, and some lie between.", "The hybrid's gaps of these glasses can miss those of real films by about 2 eV either way. Silica's is 9.9 eV against a measured 8.9 (Afanas'ev and Stesmans, 2000), and MgO's barriers on GaN are 2.3 eV for holes and 0.1 for electrons, against a measured 1.2 and 2.8 (Supardan and colleagues, 2019)."], "against_photoemission": "This very pair wasn't compared. In the check's Al₂O₃ on GaN, the insulator's conduction edge over the channel's valence edge is 0.13 eV above the median of 3 series of measurements (whose values span 0.8 eV), and the barrier for holes is within 0.1 eV of the median of 2 series of measurements (whose values span 0.8 eV). This design may miss by another amount.", "percent_of_stacks_with_a_gap": 100.0, "channel_gap_ev": 3.154, "values": {"electron_barrier_ev": 2.304, "hole_barrier_ev": 1.682, "insulator_gap_ev": 7.141, "density_g_cm3": 2.934, "optical_permittivity": 2.705}, "standard_errors_of_sampling": {"electron_barrier_ev": 0.179, "hole_barrier_ev": 0.193, "insulator_gap_ev": 0.084, "density_g_cm3": 0.038, "optical_permittivity": 0.025}, "tests_of_the_structures": {"stacks": {"calculated": 10, "passed": 10}, "cells_of_the_glass": {"calculated": 6, "passed": 6}}, "definitions": "The barrier for holes is the channel's valence edge less the insulator's, and that for electrons is the insulator's conduction edge less the channel's. By our own rule, the glass's valence edge passes over one filled level for every 20 anions, which in oxides usually puts it 0.2 to 0.7 eV under the highest, and with nitrogen can put it further. Its conduction edge passes over up to as many empty levels that are spread over fewer than ten atoms.", "run_times": ["r²SCAN and HSE06 on the channel's crystal in our DFT code (4 atoms): 11 s on 16 vCPUs (Intel Xeon).", "melt and quench of the insulator on the channel with PET-MAD, 10 runs (302 atoms): 828 to 2,886 s each on 16 vCPUs (AMD EPYC, Intel Xeon).", "r²SCAN relaxation of the stack in our DFT code, 10 runs (392 atoms): 295 to 437 s each on 16 vCPUs (AMD EPYC, Intel Xeon).", "melt, quench and vibrations of the glass with PET-MAD, on its energy's gradient, 6 runs (125 atoms): 2,494 to 4,776 s each on 4 vCPUs (AMD EPYC, Intel Xeon).", "r²SCAN relaxation of the glass in our DFT code, 6 runs (125 atoms): 129 to 292 s each on 16 vCPUs (AMD EPYC, Intel Xeon).", "levels of the glass in our DFT code, once with HSE06 and twice with dielectric-dependent PBE0, 6 runs (125 atoms): 138 to 217 s each on 16 vCPUs (AMD EPYC)."]}